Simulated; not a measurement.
{"formula": "Zr9Co2P4", "space_group": "P4/mbm", "property": "magnetic moments under pressure", "method": {"name": "r²SCAN, from cells of slightly less and more volume with the shape and atoms relaxed, at 0 K", "program": "dft", "known_error": "In our tests of r²SCAN on three strongly magnetic metals, the net moment's fall with pressure was within 12% of the measured one in two of them, but three times too small in YFe₂, and in 29 crystals whose d ln m/d ln V was 1 or more, another meta-GGA found no magnetic order in half, and typically differed by a factor of two in the rest."}, "notes": ["The remaining notes are on the crystal's structure and ground state.", "r²SCAN puts the magnetic metals Cr, Fe and Co too low in energy beside many of their compounds, so one that has been made can seem unstable, most of all where that element is among its competing phases.", "r²SCAN can give a metal moments that are too large, or that the real one lacks, and can choose the wrong order."], "structure": {"cell": {"a": 12.087, "c": 3.676}, "sites": [["Zr", "2a", 0, 0, 0], ["Zr", "4g", 0.0976, 0.5976, 0], ["Zr", "4h", 0.3796, 0.8796, 0.5], ["Zr", "8j", 0.1054, 0.8197, 0.5], ["Co", "4g", 0.2502, 0.7502, 0], ["P", "8i", 0.0559, 0.2254, 0]], "relaxed_in": "r²SCAN", "starting_structure": "a calculated one from the Materials Project"}, "values": {"log_moment_slope_with_log_volume": 2.14, "hydrostatic_bulk_modulus_GPa": 142}, "ground_state": {"method": "r²SCAN", "program": "dft", "energy_above_hull_meV_per_atom": 3, "magnetic_order": "antiferromagnetic"}, "notes_on_the_results": {"notes": ["With 2% less and more volume (steps of 0.02 in ln V), and the shape and atoms relaxed, in the same magnetic order, the pressure changes by +2.96 and −2.74 GPa, which is a bulk modulus of 142 GPa. Each 1% of volume changes a by 0.34% and c by 0.32%.", "The integral of the spin density's size, which is 0.31 μB per atom, changes by −4.40% when squeezed and by +4.16% when stretched, so d ln m/d ln V is 2.14."]}, "run_times": {"this_property": ["r²SCAN relaxation in a fixed cell, 5 runs (60 atoms, 80 k-points, spin-polarised): from 62 s (1 step) to 6.4 min (4 steps) on 16 vCPUs, summing to 22 min."]}}